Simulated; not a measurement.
{"step": "Ti(N(CH3)2)2(NH3)Cl* → Ti(N(CH3)2)2(NH3)* + Cl*", "face": "TiN(100)", "about": "Part of a network of reactions for the thermal atomic layer deposition of TiN on itself. The slab was cut from the crystal at rev-vdW-DF2's lattice (a = 4.230 Å), and is 6.4 Å thick, with its lowest 50% of atoms held and N and Ti outermost. In rev-vdW-DF2 it had the lowest surface energy of 6 endings with the film's own formula, of 6 low-index faces that aren't polar, each in its smallest cell. In rev-vdW-DF2's tests of this slab with Cl, CO and an adatom, a finer k-mesh than the energies' moved an energy of adsorption by up to 0.03 eV (1.4%), a wider cell (where the site was the same) by 0.010 eV (0.5%), and more held layers by 0.12 eV (6.2%), where the percentages are of those energies' mean size. Its low work function can bring the program's warning of density in the vacuum, but 7.5 Å more vacuum moved the energies of NH₃, NH₂ and Br by under 0.001 eV (0.1% of their binding). Vibrations are taken on a rigid slab, so by the reduced mass the stretch of a bond to one of its N, other than H's, can be a quarter or more too low.", "method": "Plane-wave PAW DFT in our DFT code. rev-vdW-DF2 made the structures and vibrations, from starts that learned potentials proposed, and r²SCAN+rVV10, optB88-vdW and RPBE are single points on those structures. optB88-vdW is close kin to rev-vdW-DF2, so their agreement shows little, and RPBE has no dispersion, so it binds large fragments too weakly. A star marks what is adsorbed. Each fragment is alone in its cell on a clean face, where a film that grows is crowded and rough. Energies are electronic, with no zero-point energy unless they say so. The slab is Ti48N48, with its lowest 48 atoms held, in a cell of 1.07 nm² by 25 Å, with a dipole correction. Its k-mesh is 2×2 shifted for structures and 3×3 for energies, which are extrapolated from a Gaussian smearing of 0.2 eV. Each energy had a search for lower electronic states. rev-vdW-DF2's also tested for a magnet, and the other methods have spin only where it found one. Wavenumbers are with the slab held still, so by the reduced mass the stretch of a bond to one of its atoms is too low, by up to about half where that atom is much the lighter. Reactants and products are each at their lowest found, and apart, from runs that aren't among those timed here. Atoms count as bonded within 1.22 times the sum of their covalent radii plus 0.1 Å, and hollows of different stacking aren't told apart.", "search": "The learned potential PET-MAD began 18 scans and 40 guesses with the bonds half made, and refined the lowest, which it also tried at 24 other places. Another learned potential climbed from 32 copies of the lowest tops. DFT tried 3 of the lowest paths, and a lower one may exist. Moves between sites and conformers are taken to be faster than the step. One calculator jumped between all these structures, which is the likely cause of any warning on its trajectory's energy.", "known_errors": ["Against 15 barriers of small molecules on Ru, Rh, Ir and NiAl, derived from measurements (three are those of functionals that match molecular beams, one of them RPBE), the mean absolute error was 0.41 eV (46% of the mean size) in rev-vdW-DF2, 0.50 (55%) in r²SCAN+rVV10, 0.35 (39%) in optB88-vdW and 0.16 (18%) in RPBE. On average rev-vdW-DF2 put the 7 from the gas 0.56 eV (77%) too low, the 5 splittings on the surface 0.29 eV (31%) too low and the 3 recombinations 0.28 eV (22%) too high. In rev-vdW-DF2, 29 differences between them of over 0.2 eV (0.87 on average) were 58% off, and 86% had the right sign. So rev-vdW-DF2 missed our pass mark (0.2 eV and 25%, with differences under 50% off and 85% right in sign). RPBE met it. Trends between faces are barely tested. No measured case had a halogen, a precursor or a large ligand, or was on Mo or a silicide.", "In all 26 whole reactions that were checked against tabulated enthalpies (of metal halides, carbonyls and RuO₄), all four methods put the way from the gaseous precursor to the film too far uphill, by a mean 1.6 to 1.9 eV a molecule (47% to 57% of the mean size). Their spread doesn't show this error, and how it's shared among the steps is unknown.", "A random 162 steps were searched again on PET-MAD alone, about three times as hard and from another seed. In rev-vdW-DF2 its top was over 0.1 eV lower (about 14% of a typical barrier) in 24, and that much higher in 11. Only 10 of the lower ones were converged saddles that lead to the products, and those were at most 0.5 eV lower.", "As a test of the program alone, VASP made r²SCAN+rVV10 single points on the same structures for 1099 steps of smaller fragments without spin. Its barriers differed from our DFT code's by a mean 0.004 eV (0.6% of their mean size), and by at most 0.03."], "outcome": "The top is a saddle that was converged on DFT's forces, with a negative curvature along its mode. DFT relaxations from its two sides gave the structures before and after it. Those could stop at 0.05 eV/Å, so either may be a shelf and no true minimum.", "top_above_the_reactants_eV": {"rev-vdW-DF2": 0.75, "r²SCAN+rVV10": 0.84, "optB88-vdW": 0.74, "RPBE": 0.62, "range": "0.22 eV, 30% of their mean size (0.10 eV without RPBE)"}, "reaction_energy_eV": {"rev-vdW-DF2": 0.75, "r²SCAN+rVV10": 0.83, "optB88-vdW": 0.73, "RPBE": 0.51, "range": "0.32 eV, 45% of their mean size (0.10 eV without RPBE)", "signs": "agree"}, "rates": {"about": "By transition-state theory, at kT/h over the highest in free energy of the top and the two sides, with no tunnelling, diffusion or count of equivalent paths. Where two fragments meet, a constant is per site, and is to be multiplied by both coverages. The adsorbate's atoms vibrate harmonically on a rigid slab, with imaginary modes and those under 50 cm⁻¹ raised to that, which understates the entropy of what is loosely bound.", "°C": [200, 300, 400], "forward": {"rev-vdW-DF2_zero_point_change_to_the_top_eV": -0.03, "rev-vdW-DF2_prefactor_over_the_top_at_300_°C_per_s": "7.8e+12", "log10_rate_constant_per_s": {"rev-vdW-DF2": [5.2, 6.5, 7.5], "r²SCAN+rVV10": [4.2, 5.7, 6.8], "optB88-vdW": [5.3, 6.6, 7.6], "RPBE": [6.6, 7.7, 8.5], "range": [2.4, 2.0, 1.7], "range_without_RPBE": [1.1, 0.9, 0.8]}}, "backward": {"rev-vdW-DF2_zero_point_change_to_the_top_eV": 0.01, "rev-vdW-DF2_prefactor_over_the_top_at_300_°C_per_s": "1.1e+12", "log10_rate_constant_per_s": {"rev-vdW-DF2": [12.0, 12.0, 12.0], "r²SCAN+rVV10": [11.9, 11.9, 11.9], "optB88-vdW": [11.8, 11.9, 11.9], "RPBE": [10.8, 11.0, 11.2], "range": [1.2, 1.0, 0.8], "range_without_RPBE": [0.2, 0.1, 0.1]}}}, "in_rev-vdW-DF2": {"apart": {"Ti(N(CH3)2)2(NH3)Cl*": "Ti to 1 N and 4 Ti; N to 1 Ti (×2); Cl to 1 Ti", "Ti(N(CH3)2)2(NH3)*": "Ti to 1 N and 4 Ti; N to 1 Ti (×2)", "Cl*": "Cl to 1 Ti"}, "along_the_path": {"before": {"eV_against_the_top_on_the_structures_mesh": -0.64, "parting_Ti1–Cl20_Å": 2.44, "bonded": "Ti to 1 N and 4 Ti; N to 1 Ti (×2); Cl to 1 Ti"}, "top": {"eV_against_the_top_on_the_structures_mesh": 0.0, "parting_Ti1–Cl20_Å": 3.89, "bonded": "Ti to 1 N and 4 Ti; N to 1 Ti (×2); Cl to 1 Ti"}, "after": {"eV_against_the_top_on_the_structures_mesh": -0.19, "parting_Ti1–Cl20_Å": 4.74, "bonded": "Ti to 1 N and 4 Ti; N to 1 Ti (×2); Cl to 1 Ti"}}, "at_the_top": {"bonds_to_the_slab_Å": {"Ti1–N(s)": [1.97], "Ti1–Ti(s)": [2.83, 2.89, 3.23, 3.32], "N6–Ti(s)": [2.32], "N15–Ti(s)": [2.3], "Cl20–Ti(s)": [2.92]}, "own_bonds_Å": {"Ti1–N6": 2.0, "C2–N6": 1.46, "N6–C7": 1.46, "Ti1–N15": 2.04, "C11–N15": 1.47, "N15–C16": 1.47, "Ti1–N21": 2.23}, "bader_charge_e": -0.31, "bader_charges_e": {"Ti1": 1.62, "C2": 0.32, "N6": -1.16, "C7": 0.31, "C11": 0.31, "N15": -1.16, "C16": 0.31, "Cl20": -0.76, "N21": -1.13}, "work_function_eV": {"clean": 3.17, "with_it": 2.55}, "d_band_centre_of_the_bonded_atoms_when_clean_eV": 0.79, "moment_of_the_cell_μB": 0.73, "largest_move_of_a_slab_atom_Å": 0.16, "wavenumbers_cm-1": "44i 54 82 90 93 103 127 140 148 152 181 183 206 211 219 226 233 242 278 282 298 310 355 376 392 407 505 519 541 615 893 902 1017 1022 1054 1061 1093 1101 1106 1107 1198 1201 1218 1370 1377 1396 1398 1404 1411 1424 1429 1432 1444 1446 1458 1574 1598 2824 2827 2846 2861 2863 2872 2894 2915 2932 2989 2991 2996 3018 3358 3438", "structure_Å": "Ti1 0.00 0.00 2.05; C2 1.17 -2.80 2.84; H3 2.13 -2.55 2.36; H4 0.98 -3.88 2.69; H5 1.29 -2.62 3.93; N6 0.09 -1.99 2.27; C7 -1.17 -2.41 2.87; H8 -1.11 -2.42 3.98; H9 -2.00 -1.75 2.56; H10 -1.46 -3.43 2.55; C11 2.91 0.18 2.90; H12 2.75 0.03 3.99; H13 3.02 -0.81 2.43; H14 3.86 0.73 2.77; N15 1.81 0.92 2.28; C16 1.76 2.25 2.88; H17 2.66 2.85 2.61; H18 1.74 2.19 3.98; H19 0.88 2.82 2.54; Cl20 -1.94 3.35 2.48; N21 -0.95 0.73 3.93; H22 -1.37 1.65 3.66; H23 -1.72 0.15 4.27; H24 -0.32 0.90 4.72; Ti(s) -2.39 -0.14 -0.12; Ti(s) 0.17 -1.90 -0.04; Ti(s) -0.73 2.44 -0.08; Ti(s) 1.88 0.75 -0.01; N(s) -0.24 0.26 0.11; Ti(s) -3.15 4.00 -0.09"}}, "run_times": ["a search for a fragment's poses with the learned potential PET-MAD (120 atoms): 1,146 s on 16 vCPUs (Intel Xeon).", "a search for a step's saddles with the learned potential PET-MAD (120 atoms): 1,506 s on 16 vCPUs (Intel Xeon).", "rev-vdW-DF2 search for a saddle and its ends in our DFT code, with the learned potential PET-MAD choosing the steps (120 atoms): 2,704 s on 16 vCPUs (AMD EPYC).", "rev-vdW-DF2 relaxation of a slab in our DFT code (96 atoms): 72 s on 16 vCPUs (Intel Xeon).", "rev-vdW-DF2 single point on a slab in our DFT code, with a search for lower electronic states, 2 runs (96 atoms): 53 to 339 s each on 16 vCPUs (AMD EPYC, Intel Xeon).", "r²SCAN+rVV10 single point on a slab in our DFT code, with a search for lower electronic states (96 atoms): 141 s on 16 vCPUs (AMD EPYC).", "optB88-vdW single point on a slab in our DFT code, with a search for lower electronic states (96 atoms): 53 s on 16 vCPUs (AMD EPYC).", "RPBE single point on a slab in our DFT code, with a search for lower electronic states (96 atoms): 125 s on 16 vCPUs (Intel Xeon).", "searches for saddles and their ends with a learned potential, and not DFT (120 atoms): 24 s on one shared H100.", "rev-vdW-DF2 single point on a slab in our DFT code, with a search for lower electronic states (120 atoms): 455 s on 32 vCPUs (AMD EPYC).", "r²SCAN+rVV10 single point on a slab in our DFT code, with a search for lower electronic states (120 atoms): 542 s on 32 vCPUs (AMD EPYC).", "optB88-vdW single point on a slab in our DFT code, with a search for lower electronic states (120 atoms): 238 s on 32 vCPUs (AMD EPYC).", "RPBE single point on a slab in our DFT code, with a search for lower electronic states (120 atoms): 161 s on 32 vCPUs (AMD EPYC).", "rev-vdW-DF2 force constants of an adsorbate by finite differences in our DFT code, 4 runs (120 atoms): 1,084 to 1,891 s each on 16 vCPUs (AMD EPYC, Intel Xeon)."]}